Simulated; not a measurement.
{"formula": "Rb2ZrCl2F4", "space_group": "C2/m", "property": "orbital make-up of the electronic states", "method": {"name": "r²SCAN, with Löwdin's projections of the states", "program": "our DFT code", "known_error": "In our tests on 61 crystals, our DFT code and VASP agreed within 0.05 eV on a centre and 1 point on a share nine times in ten, but another choice of orbitals often changes a share by 10 to 60% of itself, and typically moves a centre by 0.1 eV, or by 0.3 for an early metal's d and 0.7 for a metal's p."}, "notes": ["Our DFT code projects the states on free atoms' orbitals, made orthogonal by Löwdin's method, and our own script averages over energy, so counts and shares are approximate.", "A shell's centre is the mean energy of the middle 80% of its filled states, over all its element's atoms, and its marks are the means around their 10% and 90% points. Its count includes its share of the bonds, so a formally empty shell has one too.", "What a shell has below the lowest energy that is counted, as in the 2s bands of N, O and F, is left out, so its count can be short.", "Energies are from the valence-band top, and states are counted down to −12 eV, or −17 for Rb 4p. A shell may have gaps between its marks, so its centre is a mean and needn't be a level. Weight in a distant band can pull a mark far out, and the centre too.", "The shares of the highest filled and the lowest empty state are means over any states that are degenerate with them. Those within 0.3 eV can differ, since a flatter band nearby can outweigh that state.", "The rest of the states lies in shells that aren't named, such as most elements' outer s, or in no orbital, as between the atoms. Most metals' empty p shells aren't projected on, so their neighbours' counts and shares take in part of that weight.", "These states are calculated without spin–orbit coupling, which would split Rb 4p.", "The remaining notes are on the crystal's structure and ground state.", "The gap of a halide in r²SCAN is typically 25 to 35% too narrow, by our tests."], "structure": {"cell": {"a": 12.402, "b": 6.302, "c": 5.207, "beta": 93.78}, "sites": [["Rb", "4i", 0.3623, 0, 0.3505], ["Zr", "2a", 0, 0, 0], ["Cl", "4i", 0.1858, 0, 0.8244], ["F", "8j", 0.0478, 0.2309, 0.2443]], "relaxed_in": "r²SCAN", "starting_structure": "a calculated one from the Alexandria database"}, "values": {"filled_shells": {"Rb 4p": {"electrons_per_atom": 6.0, "centre_eV": -7.66, "lower_mark_eV": -7.9, "upper_mark_eV": -7.5}, "Zr 4d": {"electrons_per_atom": 1.6, "centre_eV": -2.74, "lower_mark_eV": -3.6, "upper_mark_eV": -1.5}, "Cl 3p": {"electrons_per_atom": 5.6, "centre_eV": -0.54, "lower_mark_eV": -1.9, "upper_mark_eV": -0.1}, "F 2p": {"electrons_per_atom": 5.6, "centre_eV": -2.19, "lower_mark_eV": -3.4, "upper_mark_eV": -1.4}}, "shares_within_0.3_eV_of_the_valence_band_top_percent": {"Cl 3p": 91, "F 2p": 7, "Zr 4d": 1, "the rest": 1}, "shares_within_0.3_eV_of_the_conduction_band_bottom_percent": {"Zr 4d": 81, "F 2p": 10, "Cl 3p": 5, "the rest": 4}, "shares_of_the_highest_filled_state_percent": {"Cl 3p": 88, "F 2p": 9, "Zr 4d": 2, "the rest": 1}, "shares_of_the_lowest_empty_state_percent": {"Zr 4d": 80, "F 2p": 9, "Cl 3p": 5, "the rest": 5}}, "ground_state": {"method": "r²SCAN", "program": "our DFT code", "energy_above_hull_meV_per_atom": 40, "magnetic_order": "none"}, "notes_on_the_results": {"notes": ["The highest energy at which Rb 4p holds most of the states is −7.46 eV, and the next band begins 3.75 eV above that."]}, "run_times": {"this_property": ["Our DFT code, r²SCAN single point with density of states (9 atoms, 5×5×5 k-mesh, 1,100-point k-mesh for the density of states): 28 s on 16 vCPUs (Intel Xeon)."]}}